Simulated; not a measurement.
{"formula": "BS2", "space_group": "P2_1/c", "property": "band gap", "method": {"name": "HSE06, without phonons or spin–orbit coupling, but for the values that name the coupling", "program": "dft", "known_error": "In our tests on 150 semiconductors to which it gave 1 to 4 eV, HSE06 missed the measured gap by 0.3 eV on average, and was up to about 1 eV too narrow in ionic ones."}, "notes": ["HSE06's band edges were sought on its k-mesh, at points where the ground state's bands lie at or near their edges, and where its own levels pointed to a narrower gap. So a place that symmetry doesn't fix is usually taken from those bands, and is only rough.", "Coordinates of k are in the reciprocal axes of the conventional cell."], "values": {"band_gap_eV": 3.26, "gap_type": "indirect", "valence_top_at": "Γ", "conduction_bottom_at": "near k = (0.31, 0, −0.58)", "least_direct_gap_eV": 3.41, "least_direct_gap_at": "zone-boundary point k = (0.5, 0, 0)", "band_gap_with_spin_orbit_eV": 3.26}, "structure": {"cell": {"a": 6.805, "b": 10.544, "c": 7.682, "beta": 117.67}, "sites": [["B", "4e", 0.02, 0.1344, 0.2516], ["B", "4e", 0.1728, 0.6334, 0.7655], ["S", "4e", 0.0832, 0.1977, 0.759], ["S", "4e", 0.2451, 0.5857, 0.2752], ["S", "4e", 0.245, 0.0329, 0.2728], ["S", "4e", 0.3886, 0.7393, 0.7845]], "relaxed_in": "r²SCAN+rVV10", "starting_structure": "a calculated one from the Materials Cloud three-dimensional crystals database, as copied in the data set Massive Atomic Diversity"}, "ground_state": {"method": "r²SCAN+rVV10", "program": "dft", "energy_above_hull_meV_per_atom": 0, "band_gap_eV": 2.62, "magnetic_order": "none"}, "notes_on_the_results": {"notes": ["Spin–orbit coupling doesn't change the gap in r²SCAN on this structure, and so is taken not to change HSE06's."]}, "run_times": {"this_property": ["HSE06 single point with band energies (24 atoms, 24 k-points, bands at 3 k-points): 56 s on 32 vCPUs (AMD EPYC).", "r²SCAN single point (24 atoms, 24 k-points): 14 s on 4 vCPUs (AMD EPYC).", "r²SCAN single point (24 atoms, 90 k-points): 4 s on 16 vCPUs (AMD EPYC).", "r²SCAN single point with band energies, 3 runs (24 atoms, 24 k-points): from 10 s (bands at 22 k-points) to 18 s (bands at 73 k-points) on 16 vCPUs, summing to 42 s.", "r²SCAN+SOC single point with band energies (24 atoms, 24 k-points, with a search for the band edges): 13 min on 16 vCPUs (Intel Xeon).", "Together these used 4.1 vCPU-hours.", "Of these, the runs added for a study of the band edges with spin–orbit coupling used 3.6 vCPU-hours."]}}